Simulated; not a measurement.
{"formula": "Sr2Au2Sb", "space_group": "Immm", "property": "optical response and colour of a metal", "method": {"name": "r²SCAN+rVV10", "program": "dft", "known_error": "In our tests on 21 metals, its reflectance near 633 nm missed the measured one by 4 percentage points in the median, but by 19 to 28 in copper, TiN and AuAl₂, and in an earlier test by 38 in VN."}, "notes": ["The spectrum is that of independent particles, without local fields or spin–orbit coupling. The free electrons' damping isn't calculated, but taken as 0.1 eV. The transitions between bands are smeared by 0.1 eV, and their lifetimes, which would smooth peaks and dips, are left out.", "A reflectance is a flat surface's at normal incidence, and the colour is that of its mirror reflection in daylight. They and ε are means over polarisations. The film is free-standing and has that mean ε, and the sunlight is AM1.5G. The sphere is far smaller than the wavelength, and a value for a range is a mean over photon energy.", "r²SCAN+rVV10 puts the filled d bands of Au too high, so any transitions from them begin too low, in a true metal by some tenths of an eV.", "The lowest plasmon is taken as the first energy at which ε₁ rises through zero with an ε₂ under 2, or under 5 if that zero is sharp. The strongest peak of energy loss can lie far higher. Over 8 eV ε₁ often grazes zero, so the plasmon can be many eV wide, and another zero could have counted. Its energy hasn't been tested against measurement."], "values": {"unscreened_plasma_energy_of_free_electrons_eV": 4.45, "least_unscreened_plasma_energy_over_polarisations_eV": 3.03, "polarisation_of_plasmon_and_onset": "along b", "lowest_plasmon_eV": 9.4, "interband_onset_eV": null, "reflectance_percent": {"450 nm": 52, "550 nm": 51, "633 nm": 46, "650 nm": 46}, "permittivity_at_633_nm": {"ε1": 3.8, "ε2": 14}, "interband_ε2": {"0.5 eV": 9.4, "0.75 eV": 7.1, "1 eV": 9.2, "1.25 eV": 11, "1.5 eV": 15, "2 eV": 14, "3 eV": 8.7, "5 eV": 5.4}, "colour_CIELAB": {"L*": 76, "a*": -6, "b*": -2, "C*": 7}, "sunlight_absorbed_by_an_opaque_piece_percent": 50, "daylight_through_a_10_nm_film_percent": 25, "width_of_hyperbolic_range_eV": 0.0, "absorption_of_a_small_sphere_in_water_um2_per_um3": {"400 to 700 nm": 18, "700 to 1350 nm": 7.0}, "mean_interband_ε2_from_800_to_2500_nm": 9.8}, "structure": {"cell": {"a": 4.625, "b": 6.656, "c": 8.784}, "sites": [["Sr", "4i", 0, 0, 0.2911], ["Au", "4g", 0, 0.2926, 0], ["Sb", "2b", 0, 0.5, 0.5]], "relaxed_in": "r²SCAN+rVV10", "starting_structure": "a calculated one from the Alexandria database"}, "ground_state": {"method": "r²SCAN+rVV10", "program": "dft", "energy_above_hull_meV_per_atom": 101, "magnetic_order": "none"}, "notes_on_the_results": {"notes": ["The free electrons' plasma energy is 4.45 eV (4.4 along a, 5.6 along b and 3.0 along c). The plasmon is given for light polarised along b, where the crystal conducts best. That polarisation's ε₁ first rises through zero at 1.22 eV, but with an ε₂ of 16 that is too damped to count as a plasmon. The lowest zero that is sharp, or has little loss, is the plasmon at 9.40 eV.", "Up to 8 eV, the mean ε₂ of the transitions between bands has local peaks of 20 at 2.3 eV and 6.3 at 5.5 eV. For light polarised along b, the ε₂ of the transitions between bands is already over 1 at 0.3 eV, the lowest energy that is looked at, so no onset is given. A clear window, in which it stays under 1 just above the plasmon, is looked for only where the plasmon lies under 5 eV.", "At 633 nm, by axis, ε is 1.2 + 17i along a, −1.0 + 16i along b and 11 + 8.7i along c. Depending on the polarisation, it reflects 50% along a, 51% along b and 36% along c, a contrast of 15 points.", "Between 0.5 and 5 eV, a small sphere of it in water absorbs with its most prominent peak at 0.87 eV, where its cross-section for each volume is 9.7 μm² per μm³ and ε is −2.5 + 4.2i for the polarisation that absorbs most. By 5 eV that cross-section has risen further, to 73. The sphere's plasmon needs ε₁ near −3.5 and a small ε₂.", "From 2.76 eV to 5.83 eV, ε₁ is negative for one polarisation and positive for another, and that is the widest of several such stretches. But to count as hyperbolic it has to be larger in size than ε₂ in both, and no such range is 0.05 eV wide. Within that stretch it comes nearest at 3.88 eV, where ε is −1.1 + 4.7i along a, −4.5 + 5.6i along b and 3.5 + 4.4i along c."]}, "run_times": {"this_property": ["r²SCAN+rVV10 single point with independent-particle optics (5 atoms, 576 k-points, 288-point k-mesh for the optics, 86 bands, k·p interpolation between the k-points): 61 s on 4 vCPUs (AMD EPYC)."]}}